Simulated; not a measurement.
{"formula": "CsHBrF", "space_group": "Pm", "property": "effective masses", "method": {"name": "r²SCAN+rVV10 without spin–orbit coupling or phonons, as the bare bands' conductivity masses, averaged over each edge's carriers at 300 K", "program": "The DFT code and BoltzTraP2 26.3.1", "known_error": "In our tests against HSE06 with spin–orbit coupling, r²SCAN's mean masses were 8% off for the electrons of 12 semiconductors and 13% off for the holes of nine, which were mostly too light."}, "notes": ["A carrier's mass is the harmonic mean over directions.", "The distance to the next band is the least at one k-point, among the states within 0.1 eV of the edge.", "Coordinates of k are in the reciprocal axes of the conventional cell.", "The remaining notes are on the crystal's structure and ground state.", "The gap of a halide in r²SCAN+rVV10 is typically 25 to 35% too narrow, by our tests."], "caution": "Some of these results are doubtful; see the notes after them.", "values": {"electron_mass_mₑ": 0.39, "electron_masses_by_direction_mₑ": {"at 21° from [10−1]": 0.36, "along b": 0.41, "at 4° from [101]": 0.42}, "electron_density_of_states_mass_mₑ": 0.39, "effective_density_of_conduction_states_at_300_K_per_cm3": 6.1e+18, "conduction_bottom_at": "Γ", "distance_to_the_next_conduction_band_eV": 0.61, "hole_mass_mₑ": 2.0, "hole_masses_by_direction_mₑ": {"along b": 0.73, "at 6° from the normal to the bc plane": 15, "at 6° from c": 39}, "hole_density_of_states_mass_mₑ": 7.8, "effective_density_of_valence_states_at_300_K_per_cm3": 5.4e+20, "valence_top_at": "near k = (0.13, 0, −0.32)", "distance_to_the_next_valence_band_eV": 0.23}, "structure": {"cell": {"a": 5.768, "b": 4.194, "c": 4.34, "beta": 107.52}, "sites": [["Cs", "1a", 0, 0, 0], ["H", "1b", 0.3433, 0.5, 0.5489], ["Br", "1b", 0.6054, 0.5, 0.3462], ["F", "1b", 0.1848, 0.5, 0.5913]], "relaxed_in": "r²SCAN+rVV10", "starting_structure": "a calculated one from the Alexandria database"}, "ground_state": {"method": "r²SCAN+rVV10", "program": "dft", "energy_above_hull_meV_per_atom": 19, "magnetic_order": "none"}, "notes_on_the_results": {"notes": ["With spin–orbit coupling the valence top is at Γ, so the holes' masses may differ from these.", "The remaining notes are on the crystal's structure and ground state.", "The crystal's relaxation moved far from the starting structure.", "The crystal's strongest bonds, judged by their lengths, formed layers before its relaxation, and now form a three-dimensional network."]}, "run_times": {"this_property": ["r²SCAN+rVV10 single point with band energies, 6 runs (4 atoms, 90 k-points): from 6 s (bands at 1 k-point) to 16 s (bands at 320 k-points) on 4 vCPUs (Intel Xeon), summing to 74 s.", "BoltzTraP2, band interpolation and Boltzmann transport (4 atoms, 3 bands, 655 irreducible k-points): 9 s on 4 vCPUs (AMD EPYC).", "Together these used 5.5 vCPU-minutes."]}}